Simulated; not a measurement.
{"formula": "Pr2Ga", "space_group": "Pnma", "property": "electric field gradients and quadrupole couplings", "method": {"name": "r²SCAN", "program": "our DFT code", "known_error": "In our tests on 74 crystals, 83 quadrupole couplings of various elements lay typically 10% from the measured ones, and within 25% four times in five, though small ones can be far off."}, "notes": ["The gradients are for atoms at rest. Vzz is the tensor's principal value of largest size. A coupling is the size of eQVzz/h, for the isotope's tabulated quadrupole moment Q (Stone, IAEA, INDC(NDS)-0833, 2021). A site's number counts its element's sites in the structure's order.", "In our tests on five metals of lanthanides with 4f in the core, each relaxed in both codes, our DFT code's and VASP's gradients at atoms other than the lanthanide and Pt differed by up to a quarter, and small ones and their asymmetries by more.", "Any hyperfine field from the 4f moments of Pr is left out.", "The remaining notes are on the crystal's structure and ground state.", "Pr is calculated as trivalent, with its 4f electrons held in the core, so their moment and levels are left out. Its PAW file is pslibrary's, regenerated with an added f projector that was set by agreement with VASP."], "caution": "Some of these results are doubtful; see the notes after them.", "values": {"sites": {"Pr1": {"Vzz_1e21_V_per_m2": null}, "Pr2": {"Vzz_1e21_V_per_m2": null}, "Ga": {"Vzz_1e21_V_per_m2": 2.06, "asymmetry": 0.98, "isotope": "69Ga", "quadrupole_coupling_size_MHz": 8.53, "highest_NQR_line_MHz": 4.9}}}, "structure": {"cell": {"a": 6.795, "b": 5.227, "c": 9.78}, "sites": [["Pr", "4c", 0.0078, 0.25, 0.1916], ["Pr", "4c", 0.1874, 0.25, 0.5839], ["Ga", "4c", 0.217, 0.25, 0.9024]], "relaxed_in": "r²SCAN", "starting_structure": "a calculated one from the Materials Project"}, "ground_state": {"method": "r²SCAN", "program": "our DFT code", "energy_above_hull_meV_per_atom": 18, "magnetic_order_without_4f_moments": "none"}, "notes_on_the_results": {"notes": ["In 10²¹ V/m², Vzz comes out as +7.08 (asymmetry 0.43) at Pr1 and −4.01 (asymmetry 0.43) at Pr2. That isn't given as a value, since the 4f electrons are frozen as a round shell, which leaves out their own gradient.", "By Löwdin's projections, Ga's p orbital along the axis of Vzz holds 0.80 electrons, and the two across it 0.83 each on average. These counts move charge from anions to cations, so they compare only between sites with like neighbours, and to about 0.03 electron. In our tests an imbalance of under 0.2 electron followed the gradient poorly.", "Where the asymmetry is near 1, Vzz's sign and axis say little.", "The remaining notes are on the crystal's structure and ground state.", "Learned potentials relaxed some other structures of this formula and put them higher, and DFT didn't calculate them, so one may still be lower."]}, "run_times": {"this_property": ["Our DFT code, r²SCAN single point with electric field gradients, 2 runs (12 atoms): 11 s (280 k-points) and 20 s (540 k-points) on 16 vCPUs (AMD EPYC).", "Our DFT code, r²SCAN single point (12 atoms, 280 k-points): 17 s on 16 vCPUs (AMD EPYC).", "Together these used 13 vCPU-minutes."]}}